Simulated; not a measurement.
{"formula": "Sr3P4", "space_group": "Fdd2", "property": "point defect", "of": {"defect": "Se on P's site", "site": ["P", "16b", 0.0915, 0.1726, 0.9948]}, "method": {"name": "HSE06 supercell at one k-point, with the atoms held where r²SCAN+rVV10 left them after a search in PBEsol, and corrected for its size", "program": "VASP 6.6.1, with our DFT code for the band gap and the permittivities, and pydefect 0.10.1 for the correction", "known_error": "Twenty donors' levels were 0.13 eV from measured ones on average, but the eight deeper than 0.1 eV were 0.3 off and the worst 1.2."}, "notes": ["Only the nearest neighbours are listed, so longer bonds may be left out."], "caution": "Some of these results are doubtful; see the notes after them.", "structure": {"cell": {"a": 14.26, "b": 17.33, "c": 5.833}, "sites": [["Sr", "8a", 0, 0, 0], ["Sr", "16b", 0.0022, 0.1684, 0.5048], ["P", "16b", 0.0808, 0.4988, 1.002], ["P", "16b", 0.0915, 0.1726, 0.9948]], "relaxed_in": "r²SCAN+rVV10", "starting_structure": "a measured one from the Crystallography Open Database"}, "values": {"host_band_gap_eV": 1.5, "stable_charges": [1, 0, -1], "transition_levels": [{"charges": "+1/0", "above_valence_band_eV": 0.63, "below_conduction_band_eV": 0.87}, {"charges": "0/-1", "above_valence_band_eV": 0.95, "below_conduction_band_eV": 0.54}]}, "ground_state": {"method": "r²SCAN+rVV10", "program": "our DFT code", "energy_above_hull_meV_per_atom": 0, "magnetic_order": "none"}, "notes_on_the_results": {"notes": ["Charges from +1 to −1 were calculated, in a supercell of 56 atoms whose images lie 11.7 Å apart. There, at one mean-value k-point, away from Γ, VASP relaxed nine defect structures with PBEsol, and then, with r²SCAN+rVV10, the best at each charge that the defect held. A relaxation stops, often at its first step in the second functional, once it is predicted to gain under 4 meV more in the first or 8 meV in the second, and that gain is counted. One that runs out of steps may have up to 50 meV left. The size correction (after Kumagai and Oba) uses a static permittivity of 12.3 to 16.3 by axis. Of two sites it is on the one that is lowest at a charge of +1, by 1.01 eV in PBEsol. Its other charges were started only there, and on another site its levels may differ.", "VASP then ran HSE06 on three of the defect's structures and on the perfect cell, with the atoms held. Those are the states that were stable in r²SCAN or might become so, and the hybrid hasn't tested any other charge. The valence-band top is the perfect cell's highest level, moved by r²SCAN's step from its k-point to the true top, and the gap of 1.5 eV is HSE06's by our DFT code.", "As the Fermi level rises through the gap, the defect's charge goes from +1 to 0, then −1. (+1/0) lies 0.63 eV above the valence-band top and 0.87 eV below the conduction-band bottom. (0/−1) lies 0.95 eV above the valence-band top and 0.54 eV below the conduction-band bottom.", "Counting from the valence-band top, the study from r²SCAN+rVV10's energies, in the same gap, has (+1/0) at 0.58 eV; (0/−1) at 1.00 eV.", "At a charge of +1, it has 1 P at 2.49 Å, where P had 1 P at 2.23 Å. At a charge of 0, with one unpaired electron and 61% of the atoms' spin on one P and one Se, it has 6 Sr at 3.02 to 3.24 Å and 1 P at 3.03 Å, where P had 1 P at 2.23 Å and 4 Sr at 3.02 to 3.13 Å, and lies 0.4 Å off the site. At a charge of −1, it has 6 Sr at 2.93 to 3.24 Å and 1 P at 3.34 Å, where P had 1 P at 2.23 Å and 4 Sr at 3.02 to 3.13 Å, and lies 0.6 Å off the site.", "The remaining notes are on the crystal's structure and ground state.", "At its size, the gap in r²SCAN+rVV10 is typically 20 to 40% too narrow, by our tests, and can be under half the real one."]}, "run_times": {"this_property": ["Our DFT code, r²SCAN single point, 2 runs (14 atoms): 14 s (24 k-points) and 38 s (160 k-points) on 4 vCPUs (AMD EPYC).", "Our DFT code, r²SCAN single point with band energies (14 atoms, 24 k-points, bands at 45 k-points): 9 s on 16 vCPUs (AMD EPYC).", "Our DFT code, r²SCAN single point with band energies, 3 runs (14 atoms): from 17 s (24 k-points, bands at 15 k-points) to 23 s (24 k-points, bands at 26 k-points) on 4 vCPUs (AMD EPYC), summing to 60 s.", "Our DFT code, HSE06 single point with band energies (14 atoms, 75 k-points, bands at 4 k-points): 4.7 min on 16 vCPUs (AMD EPYC).", "Our DFT code, r²SCAN DFPT Γ-point phonons, permittivity and Born charges with their ground state (14 atoms, 81 k-points, further k-points of its own for the field's response): 76 s on 16 vCPUs (AMD EPYC).", "pydefect, finite-size charge corrections, 10 runs: 2 to 3 s each on 4 vCPUs, summing to 23 s.", "Its runs, timed or not, include those on the perfect crystal, and the semilocal search for the defect's structures."]}}